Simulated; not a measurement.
{"material": "amorphous In₀.₆Sr₀.₄O₁.₃ on 4H-SiC", "family": "amorphous insulators on GaN and silicon carbide", "design": {"channel": "4H-SiC", "host": "In", "guest": "Sr", "share": 0.4, "nitrogen": 0}, "what": "one cell of amorphous In₀.₆Sr₀.₄O₁.₃", "formula": "In30Sr20O65", "method": "Quenched from the melt with the learned potential PET-MAD, which also gave the vibrations, and relaxed with its cell in r²SCAN (our DFT code). The gap with vibrations is from one snapshot, so its difference from the gap at rest is noisy. A gap is at Γ. It passes over one filled level for every 20 anions, and up to as many empty ones that are spread over fewer than ten atoms. The optical permittivity is from r²SCAN in VASP.", "check_against_measurements": {"summary": "Barriers for holes were compared with 18 photoemission values from three groups, mostly of simple oxides on GaN. A change of insulator within one group's values was 0.63 eV off, against 1.03 eV for predicting no change, but among the metal oxides alone it was hardly better than predicting no change. Barriers for electrons failed the same check (1.6 eV off, no better than no change), and oxynitrides, the interface's own dipole and the other properties are unchecked.", "properties": {"barrier for holes": {"bar": "missed, with an error in a change of 0.63 eV, where 0.5 was allowed and predicting no change gives 1.03", "least_change_taken_as_resolved": "0.65 eV"}}, "failed": {"barrier for electrons": "an error in a change of 1.63 eV, against a bar of 0.50 and 1.60 for predicting no change"}}, "known_limit": "Against 12 measured cases on GaN and SiC, ten of this method's conduction edges were within about 0.8 eV, as often high as low. MgO's was about 3 eV too low, and that of an oxide of Al and Ti 1.5 eV too high. So a change in the barrier for electrons between insulators was no better than predicting none.", "caveats": ["By our own rule, a cell is partly crystallised if its cations' strongest Bragg peak is over half a perfect crystal's. Glassy ones have 0.15 to 0.4 of it, and some lie between.", "The hybrid's gaps of these glasses can miss those of real films by about 2 eV either way. Silica's is 9.9 eV against a measured 8.9 (Afanas'ev and Stesmans, 2000), and MgO's barriers on GaN are 2.3 eV for holes and 0.1 for electrons, against a measured 1.2 and 2.8 (Supardan and colleagues, 2019)."], "quench_ps": 13.8, "partly_crystallised": false, "density_g_cm3": 5.568, "optical_permittivity_zz": 3.802, "gap_ev": {"r2scan": 1.908, "hse06": 2.851, "dielectric_dependent_pbe0": 3.688, "dielectric_dependent_pbe0_with_vibrations": 3.501}, "cations": {"In": {"anions_around": 5.067, "median_bond_angstrom": 2.131}, "Sr": {"anions_around": 5.85, "median_bond_angstrom": 2.534}}, "largest_force_left_ev_angstrom": 0.021, "structure_from_learned_potential": {"lattice_angstrom": [[12.287, 0.0, 0.0], [0.0, 12.287, 0.0], [0.0, 0.0, 12.287]], "sites_fractional": [["O", 0.9552, 0.3495, 0.2024], ["In", 0.1412, 0.2154, 0.7243], ["O", 0.0886, 0.643, 0.9128], ["O", 0.6603, 0.9537, 0.9833], ["In", 0.9667, 0.797, 0.5429], ["O", 0.2796, 0.9004, 0.8345], ["Sr", 0.3784, 0.0519, 0.2575], ["Sr", 0.8885, 0.9619, 0.9741], ["In", 0.0787, 0.7028, 0.0732], ["Sr", 0.422, 0.7722, 0.7967], ["O", 0.6123, 0.5882, 0.0003], ["In", 0.803, 0.5035, 0.6803], ["O", 0.7046, 0.2424, 0.8674], ["Sr", 0.3061, 0.3277, 0.4799], ["O", 0.6682, 0.7444, 0.1513], ["Sr", 0.732, 0.4356, 0.9292], ["In", 0.521, 0.7916, 0.2472], ["In", 0.0346, 0.4393, 0.0899], ["O", 0.7963, 0.108, 0.0992], ["Sr", 0.4604, 0.5647, 0.4083], ["O", 0.3432, 0.8432, 0.6082], ["O", 0.5629, 0.1476, 0.1304], ["Sr", 0.346, 0.2305, 0.9829], ["O", 0.501, 0.0976, 0.6467], ["O", 0.8788, 0.3591, 0.7543], ["Sr", 0.2523, 0.5005, 0.8579], ["O", 0.4474, 0.2082, 0.3819], ["O", 0.0831, 0.9104, 0.6], ["Sr", 0.0826, 0.068, 0.4804], ["O", 0.4319, 0.9507, 0.43], ["O", 0.5385, 0.9483, 0.1919], ["In", 0.7308, 0.7493, 0.7005], ["O", 0.734, 0.2633, 0.3397], ["O", 0.0881, 0.681, 0.5256], ["O", 0.4669, 0.6669, 0.5916], ["O", 0.8736, 0.9743, 0.5251], ["O", 0.2979, 0.6728, 0.4172], ["In", 0.0084, 0.4169, 0.8437], ["Sr", 0.5462, 0.3122, 0.2347], ["O", 0.3458, 0.8319, 0.2293], ["Sr", 0.963, 0.3232, 0.533], ["In", 0.4719, 0.5014, 0.9627], ["In", 0.6818, 0.0388, 0.2157], ["O", 0.1217, 0.434, 0.4956], ["In", 0.1412, 0.9268, 0.1791], ["In", 0.0951, 0.5356, 0.6239], ["Sr", 0.3177, 0.0263, 0.6886], ["O", 0.137, 0.5567, 0.1554], ["O", 0.1313, 0.3851, 0.7285], ["O", 0.4757, 0.6241, 0.212], ["O", 0.988, 0.158, 0.6716], ["In", 0.2941, 0.6811, 0.58], ["O", 0.4643, 0.4202, 0.5646], ["O", 0.1225, 0.3709, 0.9642], ["In", 0.4834, 0.99, 0.0257], ["In", 0.9194, 0.6496, 0.8879], ["O", 0.8176, 0.0401, 0.7943], ["O", 0.8431, 0.7477, 0.4366], ["O", 0.6917, 0.6181, 0.5969], ["O", 0.1883, 0.8321, 0.0401], ["In", 0.1856, 0.9985, 0.9393], ["In", 0.5132, 0.0921, 0.4821], ["O", 0.4449, 0.5842, 0.8139], ["In", 0.502, 0.8246, 0.5267], ["In", 0.3371, 0.7602, 0.0785], ["O", 0.8053, 0.9452, 0.2847], ["O", 0.8953, 0.8035, 0.703], ["O", 0.7727, 0.6174, 0.8154], ["O", 0.4145, 0.3699, 0.868], ["Sr", 0.5303, 0.2656, 0.757], ["O", 0.2297, 0.1412, 0.8433], ["Sr", 0.9585, 0.1528, 0.2016], ["O", 0.9151, 0.7579, 0.0227], ["In", 0.7388, 0.8896, 0.441], ["In", 0.5294, 0.5324, 0.6775], ["O", 0.6027, 0.7661, 0.3947], ["Sr", 0.6292, 0.9939, 0.7682], ["Sr", 0.86, 0.7645, 0.2234], ["O", 0.6906, 0.4121, 0.1295], ["O", 0.8156, 0.5715, 0.2654], ["In", 0.7531, 0.5985, 0.4307], ["O", 0.465, 0.8202, 0.9908], ["In", 0.6439, 0.572, 0.1761], ["In", 0.3286, 0.5133, 0.1726], ["O", 0.3116, 0.4525, 0.3236], ["In", 0.6662, 0.1389, 0.9914], ["O", 0.651, 0.8732, 0.5969], ["In", 0.9498, 0.9829, 0.7001], ["O", 0.8301, 0.4643, 0.5123], ["O", 0.219, 0.6206, 0.7104], ["O", 0.2208, 0.171, 0.582], ["O", 0.0628, 0.0309, 0.0719], ["In", 0.802, 0.3971, 0.2586], ["O", 0.0396, 0.9569, 0.8459], ["O", 0.3197, 0.0401, 0.0624], ["In", 0.8223, 0.2017, 0.7441], ["O", 0.968, 0.556, 0.7326], ["O", 0.7564, 0.2131, 0.5883], ["O", 0.6346, 0.491, 0.3511], ["O", 0.3303, 0.6001, 0.0236], ["Sr", 0.6502, 0.3556, 0.5043], ["O", 0.5089, 0.1092, 0.9016], ["O", 0.9546, 0.1809, 0.3982], ["In", 0.6317, 0.7698, 0.9844], ["O", 0.6526, 0.4236, 0.7203], ["O", 0.423, 0.3952, 0.0963], ["In", 0.8041, 0.1295, 0.4475], ["O", 0.6588, 0.0474, 0.4043], ["O", 0.6194, 0.7997, 0.8161], ["O", 0.9166, 0.4904, 0.973], ["Sr", 0.2527, 0.8569, 0.4101], ["O", 0.1803, 0.0152, 0.314], ["Sr", 0.1254, 0.7942, 0.7757], ["Sr", 0.137, 0.5739, 0.3568], ["O", 0.0652, 0.7806, 0.2307]]}, "structure_after_r2scan": {"lattice_angstrom": [[12.366, 0.108, -0.115], [0.108, 12.347, 0.211], [-0.115, 0.211, 12.188]], "sites_fractional": [["O", 0.9578, 0.3367, 0.1956], ["In", 0.1393, 0.217, 0.7217], ["O", 0.0876, 0.6457, 0.8988], ["O", 0.7014, 0.9344, 0.0289], ["In", 0.9453, 0.8043, 0.5513], ["O", 0.3007, 0.914, 0.8501], ["Sr", 0.3537, 0.0414, 0.2702], ["Sr", 0.9125, 0.9508, 0.9865], ["In", 0.0762, 0.6968, 0.0601], ["Sr", 0.4433, 0.788, 0.8212], ["O", 0.6008, 0.5942, 0.9936], ["In", 0.8006, 0.4964, 0.6838], ["O", 0.7145, 0.248, 0.8688], ["Sr", 0.3017, 0.3371, 0.4744], ["O", 0.668, 0.7292, 0.1639], ["Sr", 0.7361, 0.4381, 0.9386], ["In", 0.5186, 0.802, 0.2319], ["In", 0.0354, 0.432, 0.0866], ["O", 0.8233, 0.1008, 0.0926], ["Sr", 0.4468, 0.5737, 0.3959], ["O", 0.3472, 0.8285, 0.6364], ["O", 0.5927, 0.1398, 0.0997], ["Sr", 0.3041, 0.2566, 0.9877], ["O", 0.4977, 0.1197, 0.6398], ["O", 0.8879, 0.3554, 0.7474], ["Sr", 0.2427, 0.5085, 0.8477], ["O", 0.4371, 0.2124, 0.3644], ["O", 0.0776, 0.9049, 0.608], ["Sr", 0.0769, 0.0681, 0.4889], ["O", 0.4018, 0.9681, 0.4604], ["O", 0.5293, 0.9647, 0.2023], ["In", 0.7227, 0.7438, 0.7043], ["O", 0.7298, 0.2726, 0.3444], ["O", 0.0551, 0.6932, 0.4988], ["O", 0.4879, 0.6664, 0.5688], ["O", 0.8621, 0.9673, 0.5417], ["O", 0.2825, 0.6638, 0.4512], ["In", 0.012, 0.4211, 0.8361], ["Sr", 0.5612, 0.2879, 0.2159], ["O", 0.3248, 0.8417, 0.2252], ["Sr", 0.9675, 0.326, 0.5316], ["In", 0.4672, 0.5079, 0.947], ["In", 0.6952, 0.0166, 0.1871], ["O", 0.1132, 0.4421, 0.4873], ["In", 0.153, 0.9, 0.1897], ["In", 0.0832, 0.5544, 0.6021], ["Sr", 0.3283, 0.0324, 0.6866], ["O", 0.1411, 0.5492, 0.1403], ["O", 0.13, 0.3851, 0.7231], ["O", 0.4526, 0.6432, 0.1978], ["O", 0.9867, 0.154, 0.6735], ["In", 0.33, 0.6573, 0.6148], ["O", 0.462, 0.4298, 0.555], ["O", 0.1306, 0.3683, 0.9644], ["In", 0.4853, 0.0095, 0.029], ["In", 0.921, 0.6605, 0.8647], ["O", 0.8231, 0.0446, 0.8141], ["O", 0.8235, 0.7481, 0.4426], ["O", 0.697, 0.6143, 0.5987], ["O", 0.19, 0.8217, 0.0328], ["In", 0.1968, 0.0034, 0.9481], ["In", 0.5048, 0.102, 0.475], ["O", 0.4301, 0.5939, 0.7823], ["In", 0.4881, 0.8319, 0.5252], ["In", 0.3418, 0.7575, 0.0785], ["O", 0.8029, 0.9348, 0.2897], ["O", 0.8889, 0.7976, 0.7208], ["O", 0.7693, 0.6093, 0.8171], ["O", 0.4066, 0.375, 0.8683], ["Sr", 0.5322, 0.2623, 0.773], ["O", 0.2331, 0.1453, 0.8425], ["Sr", 0.9725, 0.1396, 0.2069], ["O", 0.9118, 0.7471, 0.015], ["In", 0.7215, 0.888, 0.4372], ["In", 0.5401, 0.5328, 0.6661], ["O", 0.5805, 0.7905, 0.3887], ["Sr", 0.6493, 0.0076, 0.7228], ["Sr", 0.8618, 0.7498, 0.2299], ["O", 0.696, 0.4215, 0.1359], ["O", 0.8592, 0.5554, 0.2942], ["In", 0.7608, 0.5909, 0.4324], ["O", 0.4812, 0.8306, 0.019], ["In", 0.6155, 0.5664, 0.1721], ["In", 0.3203, 0.5128, 0.1582], ["O", 0.3004, 0.4639, 0.315], ["In", 0.7008, 0.1121, 0.9673], ["O", 0.6413, 0.8642, 0.5958], ["In", 0.9507, 0.9814, 0.7117], ["O", 0.8176, 0.448, 0.5187], ["O", 0.1971, 0.6268, 0.6992], ["O", 0.2151, 0.1758, 0.5786], ["O", 0.0842, 0.0216, 0.0821], ["In", 0.8134, 0.3973, 0.2625], ["O", 0.0528, 0.9571, 0.8494], ["O", 0.3287, 0.0669, 0.0611], ["In", 0.8264, 0.2043, 0.7465], ["O", 0.9627, 0.557, 0.7194], ["O", 0.7392, 0.1953, 0.599], ["O", 0.6316, 0.5153, 0.3453], ["O", 0.3309, 0.6059, 0.0036], ["Sr", 0.6434, 0.353, 0.5031], ["O", 0.5474, 0.0725, 0.8812], ["O", 0.9445, 0.1786, 0.4034], ["In", 0.6502, 0.7762, 0.995], ["O", 0.6499, 0.4193, 0.7268], ["O", 0.4346, 0.4076, 0.0969], ["In", 0.7946, 0.1317, 0.4506], ["O", 0.6529, 0.0492, 0.4142], ["O", 0.6355, 0.8156, 0.827], ["O", 0.9244, 0.4886, 0.9639], ["Sr", 0.2154, 0.84, 0.4593], ["O", 0.1595, 0.9944, 0.3278], ["Sr", 0.1529, 0.8038, 0.7827], ["Sr", 0.1297, 0.5843, 0.3446], ["O", 0.062, 0.761, 0.221]]}, "run_times": ["r²SCAN and HSE06 on the channel's crystal in our DFT code (8 atoms): 8 s on 16 vCPUs (Intel Xeon).", "melt, quench and vibrations of the glass with PET-MAD, 6 runs (115 atoms): 1,625 to 1,977 s each on 4 vCPUs (AMD EPYC).", "r²SCAN relaxation of the glass in our DFT code, 6 runs (115 atoms): 126 to 589 s each on 16 vCPUs (AMD EPYC, Intel Xeon).", "levels of the glass in our DFT code, once with HSE06 and twice with dielectric-dependent PBE0, 6 runs (115 atoms): 417 to 945 s each on 16 vCPUs (AMD EPYC, Intel Xeon).", "melt and quench of the insulator on the channel with PET-MAD, 10 runs (279 atoms): 686 to 2,121 s each on 16 vCPUs (AMD EPYC, Intel Xeon).", "r²SCAN relaxation of the stack in our DFT code, 10 runs (375 atoms): 312 to 957 s each on 16 vCPUs (AMD EPYC, Intel Xeon)."]}